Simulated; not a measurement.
{"series": "The intrinsic stacking fault on (1 1 1) in zinc-blende ZnS, by free carriers", "what_changes": "the free carriers", "about": "These values are gathered from the members' own records, and the series may have further members that aren't given here. A pair of members is compared in the methods that have both. The methods disagree on it if two put it in opposite orders, each by more than any stated margin, and it's otherwise too close to tell if one is within that margin. Signs are counted likewise. A percentage is null where the mean size is within the margin. Agreement between methods doesn't show that they're right.", "quantities": [{"quantity": "the fault's energy, in mJ/m²", "methods_and_checks": [{"for": ["10×10²⁰ free electrons per cm³", "2×10²⁰ free electrons per cm³", "2×10²⁰ free holes per cm³", "10×10²⁰ free holes per cm³"], "about": "r²SCAN relaxed a member in the DFT code, with plane waves and PAW, and any other functional is a single point on that structure, scaled to its own volume but for HSE06 and TASK. The carriers have a uniform background of opposite charge in place of dopants, in the neutral crystal's lattice. The smearing weakens their binding, and a deep level can draw only on the carriers of this short cell. Against measured intrinsic, I2 and single Shockley faults in 20 semiconductors, the median error was 10% (6 mJ/m²) in r²SCAN, 11% in HSE06, 18% in PBEsol and 29% in LDA. r²SCAN missed by a factor of 1.7 to 4.6 in ZnO, where it was low, and in GaN, InN, BeO, ZnS and ZnSe, where it was high. Other stackings' energies weren't checked. The effect of strain or of carriers hasn't been checked against measurements."}, {"for": ["none"], "about": "r²SCAN relaxed a member in the DFT code, with plane waves and PAW, and any other functional is a single point on that structure, scaled to its own volume but for HSE06 and TASK. Against measured intrinsic, I2 and single Shockley faults in 20 semiconductors, the median error was 10% (6 mJ/m²) in r²SCAN, 11% in HSE06, 18% in PBEsol and 29% in LDA. r²SCAN missed by a factor of 1.7 to 4.6 in ZnO, where it was low, and in GaN, InN, BeO, ZnS and ZnSe, where it was high. Other stackings' energies weren't checked."}], "members": [{"member": "10×10²⁰ free electrons per cm³", "note": "In HSE06 the DFT code warned of excitonic_instability. That is a numerical caution on a cell with little or no gap, and not a finding.", "r2SCAN": 21.2, "HSE06": 13.5, "PBEsol": 20.8, "LDA": 24.7}, {"member": "2×10²⁰ free electrons per cm³", "r2SCAN": 14.3, "HSE06": 7.5, "PBEsol": 14.6, "LDA": 18.2}, {"member": "none", "r2SCAN": 12.4, "HSE06": 5.6, "PBEsol": 12.8, "LDA": 16.3}, {"member": "2×10²⁰ free holes per cm³", "r2SCAN": 12.5, "HSE06": 4.9, "PBEsol": 13.0, "LDA": 16.5}, {"member": "10×10²⁰ free holes per cm³", "note": "In HSE06 the DFT code warned of excitonic_instability. That is a numerical caution on a cell with little or no gap, and not a finding.", "r2SCAN": 13.4, "HSE06": 5.7, "PBEsol": 13.9, "LDA": 17.6}], "agreement": {"margin": 2.0, "all methods": {"on_each_member's_sign": {"agree": 5, "disagree": 0}, "on_each_pair's_order": {"agree": 4, "disagree": 0, "too_close_to_tell": 6}}, "HSE06 against r2SCAN": {"on_each_member's_sign": {"agree": 5, "disagree": 0}, "on_each_pair's_order": {"agree": 4, "disagree": 0, "too_close_to_tell": 6}, "mean_difference": -7.32, "mean_absolute_difference_as_percent_of_the_mean_size": 49.6, "mean_absolute_difference_in_changes_between_members_as_percent_of_their_mean_size": 13.9}, "PBEsol against r2SCAN": {"on_each_member's_sign": {"agree": 5, "disagree": 0}, "on_each_pair's_order": {"agree": 4, "disagree": 0, "too_close_to_tell": 6}, "mean_difference": 0.26, "mean_absolute_difference_as_percent_of_the_mean_size": 2.8, "mean_absolute_difference_in_changes_between_members_as_percent_of_their_mean_size": 10.3}, "LDA against r2SCAN": {"on_each_member's_sign": {"agree": 5, "disagree": 0}, "on_each_pair's_order": {"agree": 4, "disagree": 0, "too_close_to_tell": 6}, "mean_difference": 3.9, "mean_absolute_difference_as_percent_of_the_mean_size": 26.4, "mean_absolute_difference_in_changes_between_members_as_percent_of_their_mean_size": 7.7}}}]}